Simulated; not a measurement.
{"formula": "Ba2SeS", "space_group": "R-3m", "property": "point defect", "of": {"defect": "Cl on S's site"}, "method": {"name": "HSE06 supercell at one k-point, with the atoms held where r²SCAN+rVV10 left them after a search in PBEsol, and corrected for its size", "program": "VASP 6.6.1, with our DFT code for the band gap and the permittivities, and pydefect 0.10.1 for the correction"}, "notes": ["Charges from +1 to −1 were calculated, in a supercell of 48 atoms whose images lie 12.2 Å apart. There, at one mean-value k-point, away from Γ, VASP relaxed nine defect structures with PBEsol, and then, with r²SCAN+rVV10, the best at each charge that the defect held. A relaxation stops, often at its first step in the second functional, once it is predicted to gain under 4 meV more in the first or 8 meV in the second, and that gain is counted. One that runs out of steps may have up to 50 meV left. The size correction (after Kumagai and Oba) uses a static permittivity of 12.3 to 12.4 by axis.", "Only the nearest neighbours are listed, so longer bonds may be left out.", "The remaining notes are on the crystal's structure and ground state.", "The gap in r²SCAN+rVV10 is typically 20 to 30% too narrow, by our tests."], "caution": "Some of these results are doubtful; see the notes after them.", "values": {"host_band_gap_eV": 2.9, "stable_charges": [1, 0], "further_charges_may_be_stable": true, "transition_levels": [{"charges": "+1/0", "above_valence_band_eV": 2.87, "below_conduction_band_eV": 0.04, "kind": "shallow donor"}]}, "structure": {"cell": {"a": 4.595, "c": 22.526}, "sites": [["Ba", "6c", 0, 0, 0.2473], ["Se", "3a", 0, 0, 0], ["S", "3b", 0, 0, 0.5]], "relaxed_in": "r²SCAN+rVV10", "starting_structure": "a calculated one from the Alexandria database"}, "ground_state": {"method": "r²SCAN+rVV10", "program": "our DFT code", "energy_above_hull_meV_per_atom": 4, "magnetic_order": "none"}, "notes_on_the_results": {"notes": ["VASP then ran HSE06 on two of the defect's structures and on the perfect cell, with the atoms held. Those are the states that were stable in r²SCAN or might become so, and the hybrid hasn't tested any other charge. The valence-band top is the perfect cell's highest level, moved by r²SCAN's step from its k-point to the true top, and the gap of 2.9 eV is HSE06's by our DFT code.", "As the Fermi level rises through the gap, the defect's charge goes from +1 to 0. (+1/0) is shallow: no deeper state of its electron was found, and a hydrogen-like model with a calculated band mass of 0.41 free-electron masses binds it by roughly 0.036 eV. No negative state was found to be stable in the gap.", "Counting from the valence-band top, the study from r²SCAN+rVV10's energies, in the same gap, has (+1/0) shallow, about 0.036 eV from the conduction-band bottom by a hydrogen-like model.", "At a charge of +1, it has 6 Ba at 3.33 Å, where S had 6 Ba at 3.21 Å.", "In HSE06 some of the charge is in a band at a charge of 0, so that state is left out.", "At a charge of −1 the extra electrons spread widely from each of the search's usual starting structures that settled in PBEsol, whose conduction band lies too low. So three distorted starting structures were relaxed again at a k-point where that band lies 0.28 eV higher. None gave a settled structure with those electrons localised in the gap. A DX centre isn't ruled out.", "These further numbers aren't settled. A state at a charge of 0 isn't counted, since some of the charge is in a band. If it is counted, then by HSE06's own states, at +1 and 0, (+1/0) lies 0.10 eV inside the conduction band. The energy of so spread an electron depends on the cell. At its one k-point, the perfect crystal's lowest empty level lies 0.32 eV above the conduction-band bottom, and the electron gains up to 0.08 eV by exchange with itself.", "A shallow level's depth isn't the hybrid's own, since the model takes its mass and permittivity from the study in r²SCAN. HSE06 often makes so wide a gap too narrow, by a few tenths of an eV or, in the widest, by over 2 eV, so levels may lie further from one edge or both than is given, and one just inside the true gap may be missed."], "on_the_method": {"known_error": "Twenty donors' levels were 0.13 eV from measured ones on average, but the eight deeper than 0.1 eV were 0.3 off and the worst 1.2."}}, "run_times": {"this_property": ["Our DFT code, r²SCAN single point, 2 runs (4 atoms): 4 s (64 k-points) and 5 s (256 k-points) on 4 vCPUs (AMD EPYC).", "Our DFT code, r²SCAN single point with band energies, 2 runs (4 atoms, 64 k-points): 5 s (bands at 9 k-points) and 6 s (bands at 48 k-points) on 4 vCPUs (AMD EPYC).", "Our DFT code, HSE06 single point (4 atoms, 64 k-points): 10 s on 16 vCPUs (Intel Xeon).", "Our DFT code, r²SCAN single point with band energies (4 atoms, 196 k-points, bands at 4 k-points): 10 s on 4 vCPUs (Intel Xeon).", "Our DFT code, r²SCAN DFPT Γ-point phonons, permittivity and Born charges with their ground state (4 atoms, 108 k-points, further k-points of its own for the field's response): 57 s on 4 vCPUs (Intel Xeon).", "pydefect, finite-size charge corrections, 9 runs: 2 to 3 s each on 4 vCPUs (AMD EPYC), summing to 19 s.", "Its runs, timed or not, include those on the perfect crystal, and the semilocal search for the defect's structures."]}}